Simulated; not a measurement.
{"formula": "CBrF3", "space_group": "P2_1/c", "property": "band gap under pressure", "method": {"name": "r²SCAN+rVV10, from cells of slightly less and more volume with the shape and atoms relaxed, at 0 K", "program": "dft", "known_error": "In our tests of r²SCAN on nine mostly stiff crystals without moments, the gap's dE/d ln V was on average 1.0 eV from the measured one and its dE/dP 7 meV per GPa, though a soft crystal's error per GPa can be many times that."}, "notes": ["Its molecules, chains or layers are only weakly bound to one another, so the modulus, and any slope per GPa, is rough.", "The remaining notes are on the crystal's structure and ground state.", "In a crystal of molecules, the gap in r²SCAN+rVV10 was typically 35 to 45% narrower than by G₀W₀ in our tests."], "values": {"gap_slope_with_pressure_meV_per_GPa": -142, "gap_slope_with_log_volume_eV": 1.23, "least_direct_gap_slope_with_log_volume_eV": 1.1, "hydrostatic_bulk_modulus_GPa": 8.7}, "structure": {"cell": {"a": 7.821, "b": 5.776, "c": 8.035, "beta": 112.58}, "sites": [["C", "4e", 0.1943, 0.1165, 0.3107], ["Br", "4e", 0.3482, 0.6121, 0.7579], ["F", "4e", 0.0303, 0.1284, 0.1751], ["F", "4e", 0.1687, 0.0602, 0.4594], ["F", "4e", 0.2743, 0.1769, 0.834]], "relaxed_in": "r²SCAN+rVV10", "starting_structure": "a measured one from the Crystallography Open Database"}, "ground_state": {"method": "r²SCAN+rVV10", "program": "dft", "energy_above_hull_meV_per_atom": 86, "band_gap_eV": 5.38, "magnetic_order": "none"}, "notes_on_the_results": {"notes": ["With 2% less and more volume (steps of 0.02 in ln V), and the shape and atoms relaxed, the pressure changes by +0.19 and −0.16 GPa, which is a bulk modulus of 8.7 GPa. Each 1% of volume changes a by 0.32%, b by 0.28% and c by 0.36%, and the angles too.", "The r²SCAN+rVV10 gap changes by −25 meV when squeezed and by +25 meV when stretched, so dE/d ln V is 1.23 eV and dE/dP is −142.2 meV per GPa.", "The least direct gap changes by −22 meV when squeezed and by +22 meV when stretched, so its dE/d ln V is 1.10 eV and its dE/dP is −127.5 meV per GPa."]}, "run_times": {"this_property": ["r²SCAN+rVV10 relaxation in a fixed cell, 9 runs (20 atoms, 120 k-points): from 7 s (1 step) to 14 s (2 steps) on 16 vCPUs, summing to 1.7 min.", "r²SCAN+rVV10 single point with band energies, 3 runs (20 atoms, 36 k-points, bands at 52 k-points): 7 to 8 s each on 16 vCPUs, summing to 22 s.", "Together these used 33 vCPU-minutes."]}}